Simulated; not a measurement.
{"formula": "Mg3Se2S", "space_group": "Cc", "property": "orbital make-up of the electronic states", "method": {"name": "r²SCAN+rVV10, with Löwdin's projections of the states", "program": "our DFT code", "known_error": "In our tests on 61 crystals, our DFT code and VASP agreed within 0.05 eV on a centre and 1 point on a share nine times in ten, but another choice of orbitals often changes a share by 10 to 60% of itself, and typically moves a centre by 0.1 eV, or by 0.3 for an early metal's d and 0.7 for a metal's p."}, "notes": ["Our DFT code projects the states on free atoms' orbitals, made orthogonal by Löwdin's method, and our own script averages over energy, so counts and shares are approximate.", "A shell's centre is the mean energy of the middle 80% of its filled states, over all its element's atoms, and its marks are the means around their 10% and 90% points. Its count includes its share of the bonds, so a formally empty shell has one too.", "Energies are from the valence-band top, and states are counted down to −17 eV. A shell may have gaps between its marks, so its centre is a mean and needn't be a level. Weight in a distant band can pull a mark far out, and the centre too.", "The shares of the highest filled and the lowest empty state are means over any states that are degenerate with them. Those within 0.3 eV can differ, since a flatter band nearby can outweigh that state.", "These states are calculated without spin–orbit coupling, which would split Se 4p.", "The remaining notes are on the crystal's structure and ground state.", "The gap in r²SCAN+rVV10 is typically 20 to 30% too narrow, by our tests."], "caution": "Some of these results are doubtful; see the notes after them.", "values": {"filled_shells": {"Se 4p": {"electrons_per_atom": 5.4, "centre_eV": -1.23, "lower_mark_eV": -2.8, "upper_mark_eV": -0.3}, "S 3p": {"electrons_per_atom": 5.5, "centre_eV": -1.74, "lower_mark_eV": -2.9, "upper_mark_eV": -0.6}}, "shares_within_0.3_eV_of_the_valence_band_top_percent": {"Se 4p": 86, "S 3p": 12, "the rest": 2}, "shares_within_0.3_eV_of_the_conduction_band_bottom_percent": {"Se 4p": 3, "S 3p": 1, "the rest": 96}, "shares_of_the_highest_filled_state_percent": {"Se 4p": 85, "S 3p": 13, "the rest": 2}, "shares_of_the_lowest_empty_state_percent": {"the rest": 100}}, "structure": {"cell": {"a": 7.143, "b": 12.378, "c": 7.138, "beta": 109.41}, "sites": [["Mg", "4a", 0, 0.0774, 0], ["Mg", "4a", 0.0032, 0.2436, 0.5133], ["Mg", "4a", 0.0177, 0.4162, 0.0137], ["Se", "4a", 0.3811, 0.0838, 0.1337], ["Se", "4a", 0.3824, 0.2525, 0.6336], ["S", "4a", 0.3819, 0.4186, 0.1342]], "relaxed_in": "r²SCAN+rVV10", "starting_structure": "a calculated one from the Alexandria database"}, "ground_state": {"method": "r²SCAN+rVV10", "program": "our DFT code", "energy_above_hull_meV_per_atom": 39, "magnetic_order": "none"}, "notes_on_the_results": {"notes": ["The rest of the states lies in shells that aren't named, such as most elements' outer s, or in no orbital, as between the atoms. At the conduction-band bottom it is so large that the named shells are a poor description. Most metals' empty p shells aren't projected on, so their neighbours' counts and shares take in part of that weight."]}, "run_times": {"this_property": ["Our DFT code, r²SCAN+rVV10 single point with density of states (12 atoms, 100 k-points, 900-point k-mesh for the density of states): 52 s on 16 vCPUs (AMD EPYC)."]}}